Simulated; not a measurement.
{"formula": "FeOCl", "space_group": "Pmmn", "property": "magnetic ordering temperature, exchange couplings and magnons", "method": {"name": "r²SCAN linear response, with a classical Monte Carlo", "program": "The DFT code and UppASD 6.0.2"}, "notes": ["These values belong to the calculated collinear order, which may well not be the real one, and another order would have others.", "The spins are turned slightly, with all the electrons free to relax, and the energy is mapped on E = −Σ J e·e over pairs of unit vectors, so a positive J favours parallel spins.", "The response leaves out the U with which the crystal was relaxed.", "The model leaves out anisotropy, which can hold a collinear order against a small gain.", "The Curie–Weiss temperature is much rougher than an ordering temperature, and can have the wrong sign where couplings compete.", "A coupling's neighbours are the number of such pairs that an atom of its first site has, on average.", "With the same couplings, quantum spins S would have mean-field and Curie–Weiss temperatures (S + 1)/S times as large as these classical ones.", "The remaining notes are on the crystal's structure and ground state.", "In our tests on oxides, the gap in r²SCAN with a U missed measured ones by 0.5 eV on average, and was about as often too wide as too narrow.", "r²SCAN+U+rVV10 can choose the wrong magnetic order, or give one to a crystal that really has none."], "caution": "Some of these results are doubtful; see the notes after them.", "structure": {"origin_choice": 2, "cell": {"a": 3.297, "b": 3.779, "c": 7.9}, "sites": [["Fe", "2a", 0.25, 0.25, 0.1155], ["O", "2b", 0.25, 0.75, 0.048], ["Cl", "2b", 0.25, 0.75, 0.668]], "relaxed_in": "r²SCAN+U+rVV10 (U = 2.5 eV on Fe)", "starting_structure": "a measured one from the Crystallography Open Database"}, "values": {"neel_temperature_K": null, "mean_field_temperature_K": null, "curie_weiss_temperature_K": -689, "model_keeps_the_order": false, "magnon_bandwidth_meV": null, "mean_spins_with_what_they_induce_μB": {"Fe": 4.8}, "chief_couplings": [{"pair": "Fe–Fe", "distance_Å": 3.1, "neighbours": 2, "spins": "opposed", "J_meV": -9.7}, {"pair": "Fe–Fe", "distance_Å": 3.1, "neighbours": 2, "spins": "parallel", "J_meV": -7.1}, {"pair": "Fe–Fe", "distance_Å": 3.3, "neighbours": 2, "spins": "parallel", "J_meV": -3.1}, {"pair": "Fe–Fe", "distance_Å": 3.78, "neighbours": 2, "spins": "opposed", "J_meV": -63.0}, {"pair": "Fe–Fe", "distance_Å": 5.02, "neighbours": 4, "spins": "opposed", "J_meV": -1.4}, {"pair": "Fe–Fe", "distance_Å": 8.06, "neighbours": 4, "spins": "half opposed", "J_meV": -0.37}]}, "measured": ["The measured magnetic order is antiferromagnetic, in an incommensurate pattern, by x-ray diffraction and magnetic susceptibility, at low temperature (Zhang et al., Physical Review B, 2012).", "The measured Néel temperature is 81 K, by diffraction, susceptibility and heat capacity (Zhang et al., Physical Review B, 2012).", "A real order can be non-collinear, or repeat over a longer distance than any of the few arrangements that are calculated."], "ground_state": {"method": "r²SCAN+U+rVV10", "program": "dft", "energy_above_hull_meV_per_atom": 1, "magnetic_order": "antiferromagnetic"}, "notes_on_the_results": {"notes": ["In this calculation it is an insulator. The moments on O (0.21 μB) and Cl (0.27 μB) count as induced, and not as spins. Induced moments are by Hirshfeld's partitioning.", "All of one atom's couplings add up to: Fe +127 meV. In such a sum each counts as positive where it favours this order. The model fades them out between 7 and 14 Å, and each sum is of the faded ones, though the chief couplings are given whole. Pairs that the crystal's symmetry relates have different couplings in this order, which no Heisenberg model on a rigid lattice would give. The couplings are therefore averaged, and then add up to: Fe +121 meV. In the model, parallel spins lie 150 meV per spin above this order, with the structure held.", "Cooled in UppASD, the model ends in a spiral or canted state, 3.4 meV per spin below this order. That gain is 5.3% of the cooled state's energy. In that state the Fe–Fe pairs at 3.10 Å that are opposed in this order have a mean cosine of −0.06, and the Fe–Fe pairs at 3.10 Å that are parallel in this order have a mean cosine of +0.06. That is for the averaged couplings. With those that were calculated, a small turn lowers this order's energy.", "In a classical Monte Carlo (UppASD) the cooled state orders at 78 K, against 495 K in mean field. Since that state isn't the collinear order that was calculated, neither of its temperatures is given as a value. Couplings from small turns may not hold so far from the calculated order, so they suggest only that turning some spins would lower it. In one direction its order has next to no stiffness, since its layers or chains are hardly coupled or since couplings cancel, and a lone layer or chain of such spins never quite orders. So the Monte Carlo's figure is only an estimate: the temperature at which the order spreads across the finite sample that was simulated, or across one of its layers. Whether and where the real crystal orders would depend on its anisotropy and on quantum fluctuations, which are left out.", "The response is on a k-mesh of 108 points, with a smearing of 0.05 eV.", "For Cr, Mn, Fe and Ni, r²SCAN's couplings are usually too strong (judging by Alaei et al., arXiv:2504.15764). Classical spins order too low, which partly hides that in the temperature.", "The remaining notes are on the crystal's structure and ground state.", "In its magnetic order, a distortion strains the crystal by up to 0.3%, which is averaged out in the structure that is given."]}, "run_times": {"this_property": ["r²SCAN single point (12 atoms, 72 k-points, spin-polarised, light settings): 13 s on 4 vCPUs (AMD EPYC).", "r²SCAN single point with exchange couplings (12 atoms, 108 k-points, spin-polarised): 88 s on 16 vCPUs (Intel Xeon).", "UppASD, classical Heisenberg Monte Carlo temperature scan with the model's ground state (4 spins and 464 couplings per cell, supercells of some thousands of spins): 5.0 min on 2 vCPUs (AMD EPYC).", "Together these used 34 vCPU-minutes."]}}